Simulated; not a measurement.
{"formula": "MgCd2Te3", "space_group": "Cc", "property": "orbital make-up of the electronic states", "method": {"name": "r²SCAN+rVV10, with Löwdin's projections of the states", "program": "our DFT code", "known_error": "In our tests on 61 crystals, our DFT code and VASP agreed within 0.05 eV on a centre and 1 point on a share nine times in ten, but another choice of orbitals often changes a share by 10 to 60% of itself, and typically moves a centre by 0.1 eV, or by 0.3 for an early metal's d and 0.7 for a metal's p."}, "notes": ["Our DFT code projects the states on free atoms' orbitals, made orthogonal by Löwdin's method, and our own script averages over energy, so counts and shares are approximate.", "A shell's centre is the mean energy of the middle 80% of its filled states, over all its element's atoms, and its marks are the means around their 10% and 90% points. Its count includes its share of the bonds, so a formally empty shell has one too.", "In our tests against measurement (in arXiv:1505.05245 and arXiv:2007.11150), r²SCAN put the d states of Zn and Cd 1.6 to 3.2 eV too high.", "Energies are from the valence-band top, and states are counted down to −17 eV. A shell may have gaps between its marks, so its centre is a mean and needn't be a level. Weight in a distant band can pull a mark far out, and the centre too.", "The shares of the highest filled and the lowest empty state are means over any states that are degenerate with them. Those within 0.3 eV can differ, since a flatter band nearby can outweigh that state.", "These states are calculated without spin–orbit coupling, which would split Te 5p.", "The remaining notes are on the crystal's structure and ground state.", "The gap in r²SCAN+rVV10 is typically 20 to 30% too narrow, by our tests.", "With spin–orbit coupling a gap in r²SCAN+rVV10 is usually too narrow, so it needn't be nearer the real one than the gap without."], "caution": "Some of these results are doubtful; see the notes after them.", "values": {"filled_shells": {"Cd 4d": {"electrons_per_atom": 10.0, "centre_eV": -8.09, "lower_mark_eV": -8.3, "upper_mark_eV": -7.8}, "Te 5s": {"electrons_per_atom": 1.9, "centre_eV": -10.52, "lower_mark_eV": -10.9, "upper_mark_eV": -8.0}, "Te 5p": {"electrons_per_atom": 5.2, "centre_eV": -1.77, "lower_mark_eV": -3.7, "upper_mark_eV": -0.6}}, "shares_within_0.3_eV_of_the_valence_band_top_percent": {"Te 5p": 94, "Cd 4d": 3, "the rest": 3}, "shares_within_0.3_eV_of_the_conduction_band_bottom_percent": {"Te 5s": 24, "Te 5p": 11, "the rest": 65}, "shares_of_the_highest_filled_state_percent": {"Te 5p": 95, "Cd 4d": 3, "the rest": 2}, "shares_of_the_lowest_empty_state_percent": {"Te 5s": 28, "Te 5p": 3, "the rest": 69}}, "structure": {"cell": {"a": 7.948, "b": 13.767, "c": 7.954, "beta": 109.48}, "sites": [["Mg", "4a", 0, 0.083, 0], ["Cd", "4a", 0.0008, 0.2493, 0.5015], ["Cd", "4a", 0.0016, 0.4168, 0.0012], ["Te", "4a", 0.3715, 0.0837, 0.1245], ["Te", "4a", 0.3777, 0.2521, 0.6248], ["Te", "4a", 0.3787, 0.419, 0.1291]], "relaxed_in": "r²SCAN+rVV10", "starting_structure": "a calculated one from the Alexandria database"}, "ground_state": {"method": "r²SCAN+rVV10", "program": "our DFT code", "energy_above_hull_meV_per_atom": 2, "magnetic_order": "none"}, "notes_on_the_results": {"notes": ["The rest of the states lies in shells that aren't named, such as most elements' outer s, or in no orbital, as between the atoms. At the conduction-band bottom it is so large that the named shells are a poor description. Most metals' empty p shells aren't projected on, so their neighbours' counts and shares take in part of that weight."]}, "run_times": {"this_property": ["Our DFT code, r²SCAN+rVV10 single point with density of states (12 atoms, 4×4×4 k-mesh, 648-point k-mesh for the density of states): 86 s on 16 vCPUs (AMD EPYC)."]}}